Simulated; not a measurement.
{"formula": "YSc3Ni4", "space_group": "R-3m", "property": "Bader charges", "method": {"name": "r²SCAN, with Bader's analysis of the density", "program": "our DFT code", "known_error": "In our tests on over 100 crystals, our DFT code's and VASP's mean charges of an element differed by 0.01 e in the median, and by about 0.3 e at most, in perchlorates, where our DFT code's match a calculation with all the electrons."}, "notes": ["Sites are numbered by element in the order of the structure's list, and are given only where an element's atoms differ by 0.05 e or more.", "A Bader charge is not an oxidation state: in a salt it's usually smaller, and in an alloy it also counts how the atoms share the space.", "Our own script averages the atoms' charges, and gives any maximum of the density on a bond between two like atoms of a non-metal or metalloid to those atoms.", "Electrons between the atoms, as in an electride, count as an atom's unless the density has a maximum there."], "structure": {"cell": {"a": 4.479, "c": 22.879}, "sites": [["Y", "3a", 0, 0, 0], ["Sc", "3b", 0, 0, 0.5], ["Sc", "6c", 0, 0, 0.246], ["Ni", "6c", 0, 0, 0.1274], ["Ni", "6c", 0, 0, 0.3872]], "relaxed_in": "r²SCAN", "starting_structure": "a calculated one from the Alexandria database"}, "values": {"mean_charges_e": {"Y": 1.52, "Sc": 1.46, "Ni": -1.48}, "charges_of_unlike_sites_e": {"Ni1": -1.41, "Ni2": -1.54}, "mean_basin_volumes_Å3": {"Y": 15.2, "Sc": 11.1, "Ni": 21.0}}, "ground_state": {"method": "r²SCAN", "program": "our DFT code", "energy_above_hull_meV_per_atom": 33, "magnetic_order": "none"}, "run_times": {"this_property": ["Our DFT code, r²SCAN single point with Bader charges (8 atoms, 864 k-points): 29 s on 4 vCPUs (AMD EPYC)."]}}